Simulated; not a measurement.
{"formula": "YRh2B2", "space_group": "I4/mmm", "property": "orbital make-up of the electronic states", "method": {"name": "r²SCAN, with Löwdin's projections of the states", "program": "our DFT code", "known_error": "In our tests on 61 crystals, our DFT code and VASP agreed within 0.05 eV on a centre and 1 point on a share nine times in ten, but another choice of orbitals often changes a share by 10 to 60% of itself, and typically moves a centre by 0.1 eV, or by 0.3 for an early metal's d and 0.7 for a metal's p."}, "notes": ["Our DFT code projects the states on free atoms' orbitals, made orthogonal by Löwdin's method, and our own script averages over energy, so counts and shares are approximate.", "A shell's centre is the mean energy of the middle 80% of its filled states, over all its element's atoms, and its marks are the means around their 10% and 90% points. Its count includes its share of the bonds, so a formally empty shell has one too.", "Energies are from the Fermi level, and states are counted down to −12 eV, or −17 for Y 4d and B 2p. A shell may have gaps between its marks, so its centre is a mean and needn't be a level. Weight in a distant band can pull a mark far out, and the centre too.", "Densities of states are of both spins, and are converged to about 5%, except beside narrow peaks and in dips. Those at the Fermi level are averaged over about 0.1 eV, so beside a steep edge they take in its tail.", "The rest of the states lies in shells that aren't named, such as most elements' outer s, or in no orbital, as between the atoms. Most metals' empty p shells aren't projected on, so their neighbours' counts and shares take in part of that weight.", "The d shell of Y is wide enough to take in part of the neighbours' states, so its weight in the filled states and at the Fermi level can be too high."], "caution": "The crystal's structure or ground state is in some doubt; see the notes after the results.", "values": {"filled_shells": {"Y 4d": {"electrons_per_atom": 1.9, "centre_eV": -3.16, "lower_mark_eV": -7.7, "upper_mark_eV": -0.4}, "Rh 4d": {"electrons_per_atom": 8.1, "centre_eV": -3.75, "lower_mark_eV": -6.5, "upper_mark_eV": -1.6}, "B 2p": {"electrons_per_atom": 2.4, "centre_eV": -3.8, "lower_mark_eV": -6.2, "upper_mark_eV": -1.0}}, "states_at_the_fermi_level_per_eV_per_atom": 0.25, "mean_states_per_eV_per_atom_in_ranges_from_the_fermi_level": {"−1.5 to 0 eV": 0.35, "−0.3 to 0 eV": 0.29, "0 to 0.3 eV": 0.25, "0 to 1.5 eV": 0.38}, "shares_at_the_fermi_level_percent": {"Rh 4d": 31, "B 2p": 30, "Y 4d": 28, "the rest": 12}, "states_at_the_fermi_level_per_eV_per_atom_of_its_element": {"Y 4d": 0.35, "Rh 4d": 0.19, "B 2p": 0.19}}, "structure": {"cell": {"a": 3.811, "c": 9.45}, "sites": [["Y", "2a", 0, 0, 0], ["Rh", "4d", 0, 0.5, 0.25], ["B", "4e", 0, 0, 0.3545]], "relaxed_in": "r²SCAN", "starting_structure": "a calculated one from the Alexandria database"}, "ground_state": {"method": "r²SCAN", "program": "our DFT code", "energy_above_hull_meV_per_atom": 39, "magnetic_order": "none"}, "notes_on_the_results": {"notes": ["Within 1.5 eV of the Fermi level the density of states, per eV and atom and averaged over about 0.1 eV, is highest (1.14) at the upper end of that range. Within 1.5 eV of the Fermi level it is lowest (0.24) at −0.80 eV.", "The remaining notes are on the crystal's structure and ground state.", "Another structure of this formula, one built by analogy with a form of YIr₂B₂, in space group Fddd, lies 15 meV per atom below the crystal."]}, "run_times": {"this_property": ["Our DFT code, r²SCAN single point with density of states (5 atoms, 10×10×10 k-mesh, 19×19×19 k-mesh for the density of states): 21 s on 4 vCPUs (AMD EPYC)."]}}